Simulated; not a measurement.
{"formula": "Mg7In6", "space_group": "R-3m", "property": "optical response and colour of a metal", "method": {"name": "r²SCAN", "program": "dft", "known_error": "In our tests on 21 metals, its reflectance near 633 nm missed the measured one by 4 percentage points in the median, but by 19 to 28 in copper, TiN and AuAl₂, and in an earlier test by 38 in VN."}, "notes": ["The spectrum is that of independent particles, without local fields or spin–orbit coupling. The free electrons' damping isn't calculated, but taken as 0.1 eV. The transitions between bands are smeared by 0.1 eV, and their lifetimes, which would smooth peaks and dips, are left out.", "A reflectance is a flat surface's at normal incidence, and the colour is that of its mirror reflection in daylight. They and ε are means over polarisations. The film is free-standing and has that mean ε, and the sunlight is AM1.5G. The sphere is far smaller than the wavelength, and a value for a range is a mean over photon energy.", "The lowest plasmon is taken as the first energy at which ε₁ rises through zero with an ε₂ under 2, or under 5 if that zero is sharp. The strongest peak of energy loss can lie far higher. Over 8 eV ε₁ often grazes zero, so the plasmon can be many eV wide, and another zero could have counted. Its energy hasn't been tested against measurement."], "values": {"unscreened_plasma_energy_of_free_electrons_eV": 6.77, "least_unscreened_plasma_energy_over_polarisations_eV": 6.6, "polarisation_of_plasmon_and_onset": "none, as they are those of the mean ε", "lowest_plasmon_eV": 11.14, "interband_onset_eV": null, "reflectance_percent": {"450 nm": 88, "550 nm": 88, "633 nm": 88, "650 nm": 88}, "permittivity_at_633_nm": {"ε1": -32, "ε2": 13}, "interband_ε2": {"0.5 eV": 237, "0.75 eV": 100, "1 eV": 55, "1.25 eV": 37, "1.5 eV": 23, "2 eV": 12, "3 eV": 4.1, "5 eV": 0.95}, "plasmonic_quality_−ε1/ε2_at_633_nm": 2.5, "colour_CIELAB": {"L*": 95, "a*": 0, "b*": 0, "C*": 0}, "sunlight_absorbed_by_an_opaque_piece_percent": 11, "daylight_through_a_10_nm_film_percent": 19, "width_of_hyperbolic_range_eV": 0.0, "absorption_of_a_small_sphere_in_water_um2_per_um3": {"400 to 700 nm": 5.2, "700 to 1350 nm": 1.1}, "mean_interband_ε2_from_800_to_2500_nm": 76}, "structure": {"cell": {"a": 5.955, "c": 30.279}, "sites": [["Mg", "3a", 0, 0, 0], ["Mg", "18h", 0.1661, 0.8339, 0.7474], ["In", "6c", 0, 0, 0.1671], ["In", "6c", 0, 0, 0.3447], ["In", "6c", 0, 0, 0.4501]], "relaxed_in": "r²SCAN", "starting_structure": "a calculated one from the Alexandria database"}, "ground_state": {"method": "r²SCAN", "program": "dft", "energy_above_hull_meV_per_atom": 120, "magnetic_order": "none"}, "notes_on_the_results": {"notes": ["The free electrons' plasma energy is 6.77 eV (6.6 across c and 7.1 along c). With the transitions between bands, the lowest plasmon lies at 11.14 eV, where the mean ε₁ rises through zero and ε₂, with the free electrons' part, is 0.09.", "The mean ε₂ of the transitions between bands is already over 1 at 0.3 eV, the lowest energy that is looked at, so no onset is given. A clear window, in which it stays under 1 just above the plasmon, is looked for only where the plasmon lies under 5 eV.", "At 633 nm, depending on the polarisation, it reflects 86% across c and 92% along c, a contrast of 7 points by the unrounded values.", "The absorption of a small sphere of it in water has no strong, clear peak between 0.5 and 5 eV, but rises to 170 μm² per μm³ by 5 eV. The sphere's plasmon needs ε₁ near −3.5 and a small ε₂."]}, "run_times": {"this_property": ["r²SCAN single point with independent-particle optics (13 atoms, 242 k-points, 121-point k-mesh for the optics, 165 bands, k·p interpolation between the k-points): 1.9 min on 4 vCPUs (AMD EPYC)."]}}